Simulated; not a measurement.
{"formula": "MgMnTe2", "space_group": "P-4m2", "property": "band gap and magnetic moments under pressure", "method": {"name": "r²SCAN+rVV10, from cells of slightly less and more volume with the shape and atoms relaxed, at 0 K", "program": "dft", "known_error": "In our tests of r²SCAN on nine mostly stiff crystals without moments, the gap's dE/d ln V was on average 1.0 eV from the measured one and its dE/dP 7 meV per GPa, though a soft crystal's error per GPa can be many times that, and those tests say nothing of a magnet's slopes."}, "notes": ["The slopes leave out spin–orbit coupling, which can change them.", "The remaining notes are on the crystal's structure and ground state.", "Without a U, the gap in r²SCAN+rVV10 of a compound with moments on an open d shell can be several times too narrow.", "With spin–orbit coupling a gap in r²SCAN+rVV10 is usually too narrow, so it needn't be nearer the real one than the gap without.", "r²SCAN+rVV10 can choose the wrong magnetic order, or give one to a crystal that really has none."], "caution": "Some of these results are doubtful; see the notes after them.", "values": {"gap_slope_with_pressure_meV_per_GPa": -22.3, "gap_slope_with_log_volume_eV": 0.9, "least_direct_gap_slope_with_log_volume_eV": 1.58, "log_moment_slope_with_log_volume": 0.17, "hydrostatic_bulk_modulus_GPa": 40.5}, "structure": {"cell": {"a": 4.495, "c": 6.363}, "sites": [["Mg", "1a", 0, 0, 0], ["Mn", "1c", 0.5, 0.5, 0.5], ["Te", "2g", 0, 0.5, 0.2576]], "relaxed_in": "r²SCAN+rVV10", "starting_structure": "a calculated one from the Materials Project"}, "ground_state": {"method": "r²SCAN+rVV10", "program": "dft", "energy_above_hull_meV_per_atom": 19, "band_gap_eV": 2.5, "band_gap_with_spin_orbit_eV": 2.32, "magnetic_order": "antiferromagnetic"}, "notes_on_the_results": {"notes": ["With 2% less and more volume (steps of 0.02 in ln V), and the shape and atoms relaxed, in the same magnetic order, the pressure changes by +0.84 and −0.78 GPa, which is a bulk modulus of 40.5 GPa. Each 1% of volume changes a by 0.34% and c by 0.32%.", "The r²SCAN+rVV10 gap changes by −20 meV when squeezed and by +16 meV when stretched, so dE/d ln V is 0.90 eV and dE/dP is −22.3 meV per GPa.", "The least direct gap changes by −34 meV when squeezed and by +30 meV when stretched, so its dE/d ln V is 1.58 eV and its dE/dP is −39.1 meV per GPa.", "The integral of the spin density's size, which is 1.20 μB per atom, changes by −0.36% when squeezed and by +0.34% when stretched, so d ln m/d ln V is 0.17.", "A slope of under 1 eV in the volume is within the method's error, so even its sign is unsure."]}, "run_times": {"this_property": ["r²SCAN+rVV10 relaxation in a fixed cell, 5 runs (8 atoms, 147 k-points, spin-polarised): from 9 s (1 step) to 12 s (2 steps) on 16 vCPUs (AMD EPYC), summing to 52 s.", "r²SCAN+rVV10 single point with band energies, 3 runs (8 atoms, 147 k-points, bands at 33 k-points, spin-polarised): 15 to 17 s each on 16 vCPUs (AMD EPYC), summing to 48 s.", "Together these used 27 vCPU-minutes."]}}